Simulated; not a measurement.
{"material": "amorphous B₀.₆Al₀.₄O₁.₅ on monolayer WSe₂", "family": "amorphous insulators on monolayer channels", "design": {"channel": "WSe2", "host": "B", "guest": "Al", "share": 0.4, "nitrogen": 0}, "what": "one cell of amorphous B₀.₆Al₀.₄O₁.₅", "formula": "Al20B30O75", "method": "Quenched from the melt with the learned potential PET-MAD, which also gave the vibrations, and relaxed with its cell in r²SCAN (our DFT code). The gap with vibrations is from one snapshot, so its difference from the gap at rest is noisy. A gap is at Γ. It passes over one filled level for every 20 anions, and up to as many empty ones that are spread over fewer than ten atoms. The optical permittivity is from r²SCAN in VASP.", "check_against_measurements": {"summary": "This method failed its check, against 20 barriers for holes by photoemission on MoS₂ and WS₂ of one or more layers. A change of insulator was 1.31 eV off (root mean square), where 0.5 was allowed and predicting no change gives 1.28. The values were 1.0 eV off, and the worst, one each of TiO₂ and ZnO, 2.5 eV. Three changes of channel on silica were 0.95 eV off, against 0.57. Six conduction edges by internal photoemission were from 0.4 eV too low to 1.4 eV too high. These figures are from before hydrogen was tethered to the anions in the melt. The channel's gap, which the barrier for electrons subtracts, is unchecked, as are the density, the permittivity and the bonds.", "properties": {}}, "caveats": ["By our own rule, a cell is partly crystallised if its cations' strongest Bragg peak is over half a perfect crystal's. Glassy ones have 0.15 to 0.4 of it, and some lie between.", "The hybrid's gaps of these glasses can miss those of real films by about 2 eV either way. Silica's is 9.9 eV against a measured 8.9 (Afanas'ev and Stesmans, 2000)."], "quench_ps": 14.4, "partly_crystallised": false, "density_g_cm3": 1.963, "optical_permittivity_zz": 2.083, "gap_ev": {"r2scan": 5.55, "hse06": 6.627, "dielectric_dependent_pbe0": 9.692, "dielectric_dependent_pbe0_with_vibrations": 9.185}, "cations": {"Al": {"anions_around": 4.3, "median_bond_angstrom": 1.788}, "B": {"anions_around": 3.0, "median_bond_angstrom": 1.365}}, "largest_force_left_ev_angstrom": 0.024, "structure_from_learned_potential": {"lattice_angstrom": [[12.004, 0.0, 0.0], [0.0, 12.004, 0.0], [0.0, 0.0, 12.004]], "sites_fractional": [["O", 0.7607, 0.2132, 0.2493], ["O", 0.0017, 0.7813, 0.4776], ["B", 0.5797, 0.2372, 0.8985], ["O", 0.9902, 0.6542, 0.6789], ["B", 0.7482, 0.2309, 0.5847], ["O", 0.1626, 0.7384, 0.3596], ["O", 0.6238, 0.3331, 0.9439], ["Al", 0.7007, 0.6051, 0.5188], ["Al", 0.307, 0.0163, 0.771], ["O", 0.5897, 0.8928, 0.6629], ["O", 0.1853, 0.0447, 0.6791], ["O", 0.7576, 0.5293, 0.4097], ["B", 0.7451, 0.9755, 0.4391], ["Al", 0.0517, 0.6519, 0.4101], ["O", 0.5796, 0.6928, 0.5054], ["Al", 0.0392, 0.3724, 0.3284], ["O", 0.9275, 0.6102, 0.3547], ["B", 0.6972, 0.4194, 0.6614], ["O", 0.0731, 0.5672, 0.9076], ["Al", 0.7591, 0.0938, 0.92], ["O", 0.1134, 0.5883, 0.5388], ["O", 0.8976, 0.594, 0.9855], ["O", 0.6222, 0.135, 0.9091], ["B", 0.924, 0.2218, 0.4679], ["O", 0.4733, 0.7451, 0.8241], ["O", 0.8575, 0.2026, 0.5571], ["Al", 0.7487, 0.8789, 0.9482], ["O", 0.9951, 0.0765, 0.7373], ["O", 0.7721, 0.732, 0.5605], ["O", 0.4235, 0.9738, 0.8659], ["O", 0.0127, 0.2994, 0.4693], ["Al", 0.6471, 0.8129, 0.5626], ["B", 0.6465, 0.4143, 0.8673], ["O", 0.426, 0.449, 0.2625], ["O", 0.2545, 0.3478, 0.878], ["O", 0.7944, 0.7609, 0.0126], ["Al", 0.2961, 0.7413, 0.0693], ["B", 0.2938, 0.4329, 0.9442], ["O", 0.116, 0.4962, 0.3737], ["O", 0.2677, 0.5417, 0.9148], ["B", 0.6736, 0.5091, 0.1338], ["O", 0.1971, 0.2032, 0.0035], ["B", 0.9788, 0.6319, 0.9169], ["B", 0.0396, 0.5652, 0.6341], ["O", 0.1413, 0.9155, 0.303], ["O", 0.0773, 0.9995, 0.5156], ["B", 0.1716, 0.8058, 0.2665], ["O", 0.9822, 0.1526, 0.0632], ["B", 0.0097, 0.7536, 0.7427], ["O", 0.8512, 0.2017, 0.927], ["B", 0.0863, 0.1238, 0.7011], ["O", 0.4589, 0.862, 0.4042], ["Al", 0.4971, 0.8784, 0.7696], ["B", 0.1777, 0.6077, 0.9222], ["O", 0.4823, 0.2562, 0.8375], ["O", 0.7265, 0.3432, 0.581], ["O", 0.1553, 0.0824, 0.1991], ["O", 0.3708, 0.8568, 0.022], ["O", 0.8955, 0.4199, 0.3073], ["O", 0.0182, 0.4585, 0.6561], ["O", 0.6858, 0.3777, 0.7678], ["B", 0.3168, 0.8368, 0.6038], ["B", 0.4695, 0.3594, 0.4921], ["O", 0.829, 0.9408, 0.5027], ["O", 0.3536, 0.7414, 0.5654], ["O", 0.3048, 0.1631, 0.8368], ["Al", 0.1101, 0.8723, 0.4426], ["B", 0.2485, 0.2406, 0.9145], ["O", 0.0087, 0.9385, 0.9228], ["O", 0.9084, 0.1711, 0.3683], ["O", 0.9749, 0.7328, 0.8634], ["B", 0.9019, 0.2319, 0.0229], ["B", 0.8027, 0.1453, 0.325], ["O", 0.3593, 0.8996, 0.6884], ["Al", 0.9493, 0.0051, 0.0458], ["B", 0.524, 0.9451, 0.4383], ["Al", 0.4451, 0.7242, 0.4537], ["O", 0.2396, 0.937, 0.8898], ["O", 0.6127, 0.8544, 0.8995], ["O", 0.1967, 0.786, 0.164], ["O", 0.2245, 0.8897, 0.5489], ["B", 0.5489, 0.7576, 0.9047], ["O", 0.4596, 0.4579, 0.4571], ["O", 0.1998, 0.4045, 0.5322], ["Al", 0.1147, 0.2007, 0.1255], ["B", 0.4111, 0.1855, 0.7903], ["O", 0.1933, 0.7202, 0.9544], ["Al", 0.888, 0.8207, 0.56], ["B", 0.8562, 0.5235, 0.3577], ["O", 0.7931, 0.9742, 0.8332], ["O", 0.4789, 0.2664, 0.5358], ["O", 0.9281, 0.8422, 0.7004], ["B", 0.1555, 0.4913, 0.4811], ["O", 0.3647, 0.6299, 0.1144], ["O", 0.0943, 0.3078, 0.2175], ["O", 0.6921, 0.4259, 0.2014], ["O", 0.3602, 0.4101, 0.0305], ["O", 0.6794, 0.5254, 0.6357], ["O", 0.1095, 0.2288, 0.6792], ["O", 0.8808, 0.3233, 0.0827], ["O", 0.6272, 0.5251, 0.8887], ["Al", 0.5278, 0.1336, 0.5847], ["Al", 0.0841, 0.3419, 0.5986], ["Al", 0.9324, 0.9596, 0.7913], ["O", 0.4933, 0.044, 0.4781], ["B", 0.4281, 0.5133, 0.3519], ["O", 0.5665, 0.5145, 0.0803], ["O", 0.6696, 0.1538, 0.6065], ["O", 0.4074, 0.6212, 0.3623], ["O", 0.0085, 0.949, 0.1639], ["O", 0.6434, 0.9134, 0.4475], ["O", 0.7458, 0.5923, 0.1059], ["O", 0.4283, 0.1185, 0.6992], ["Al", 0.4171, 0.5007, 0.1276], ["Al", 0.8085, 0.3425, 0.2058], ["O", 0.7418, 0.0562, 0.3614], ["O", 0.7995, 0.9963, 0.0323], ["Al", 0.1221, 0.8398, 0.889], ["B", 0.1614, 0.9826, 0.5849], ["B", 0.5838, 0.5754, 0.9803], ["B", 0.8109, 0.6526, 0.0328], ["B", 0.3474, 0.9192, 0.9356], ["B", 0.0991, 0.99, 0.2157], ["O", 0.5649, 0.6837, 0.9889], ["O", 0.1152, 0.805, 0.7479]]}, "structure_after_r2scan": {"lattice_angstrom": [[11.87, -0.023, 0.278], [-0.023, 11.977, -0.234], [0.278, -0.234, 12.29]], "sites_fractional": [["O", 0.7472, 0.2261, 0.2746], ["O", 0.0118, 0.7843, 0.4861], ["B", 0.5778, 0.2396, 0.8977], ["O", 0.9933, 0.6566, 0.6759], ["B", 0.7442, 0.2334, 0.5813], ["O", 0.1691, 0.74, 0.3551], ["O", 0.625, 0.3376, 0.9364], ["Al", 0.704, 0.6076, 0.528], ["Al", 0.3032, 0.0126, 0.7742], ["O", 0.5887, 0.8951, 0.6665], ["O", 0.1888, 0.0458, 0.6802], ["O", 0.7582, 0.5315, 0.416], ["B", 0.7503, 0.9771, 0.4433], ["Al", 0.0613, 0.6528, 0.4163], ["O", 0.5817, 0.6913, 0.5136], ["Al", 0.0416, 0.3721, 0.3294], ["O", 0.9346, 0.6115, 0.3688], ["B", 0.6984, 0.4224, 0.6599], ["O", 0.0757, 0.5659, 0.8868], ["Al", 0.7549, 0.0966, 0.9271], ["O", 0.1226, 0.5889, 0.5367], ["O", 0.8951, 0.594, 0.9659], ["O", 0.6184, 0.1379, 0.9131], ["B", 0.9251, 0.2266, 0.4656], ["O", 0.471, 0.7411, 0.8238], ["O", 0.8577, 0.209, 0.5554], ["Al", 0.7437, 0.8813, 0.9448], ["O", 0.9973, 0.0829, 0.743], ["O", 0.7754, 0.7374, 0.5648], ["O", 0.4182, 0.9715, 0.8661], ["O", 0.0163, 0.302, 0.466], ["Al", 0.6482, 0.8153, 0.5645], ["B", 0.6529, 0.4164, 0.8628], ["O", 0.4251, 0.4477, 0.2495], ["O", 0.246, 0.344, 0.8901], ["O", 0.7946, 0.765, 0.0007], ["Al", 0.2884, 0.7394, 0.0643], ["B", 0.2935, 0.4322, 0.947], ["O", 0.1233, 0.4941, 0.3738], ["O", 0.2697, 0.5401, 0.9171], ["B", 0.6771, 0.5186, 0.13], ["O", 0.1975, 0.1959, 0.0111], ["B", 0.9808, 0.6317, 0.9009], ["B", 0.0453, 0.5667, 0.6304], ["O", 0.1187, 0.9084, 0.2992], ["O", 0.0908, 0.0065, 0.5157], ["B", 0.1604, 0.8008, 0.2618], ["O", 0.9775, 0.1479, 0.0709], ["B", 0.0151, 0.7581, 0.7359], ["O", 0.8515, 0.201, 0.9406], ["B", 0.0888, 0.127, 0.6985], ["O", 0.4654, 0.8522, 0.4119], ["Al", 0.4939, 0.8739, 0.7713], ["B", 0.1784, 0.6055, 0.9141], ["O", 0.481, 0.2547, 0.8399], ["O", 0.7172, 0.3447, 0.5756], ["O", 0.1441, 0.0716, 0.1985], ["O", 0.3583, 0.8594, 0.0197], ["O", 0.8983, 0.4224, 0.3126], ["O", 0.023, 0.4602, 0.6504], ["O", 0.6917, 0.3788, 0.7625], ["B", 0.3153, 0.8324, 0.6057], ["B", 0.4685, 0.3466, 0.4852], ["O", 0.8354, 0.9447, 0.5024], ["O", 0.3497, 0.734, 0.5668], ["O", 0.3017, 0.1606, 0.8412], ["Al", 0.118, 0.8758, 0.4418], ["B", 0.2451, 0.2365, 0.9231], ["O", 0.0031, 0.9403, 0.9213], ["O", 0.9072, 0.1779, 0.3665], ["O", 0.9816, 0.7363, 0.8579], ["B", 0.8993, 0.2288, 0.0358], ["B", 0.7971, 0.153, 0.3351], ["O", 0.3562, 0.8932, 0.6916], ["Al", 0.9404, 0.0018, 0.047], ["B", 0.5278, 0.9393, 0.4435], ["Al", 0.4492, 0.716, 0.4591], ["O", 0.2321, 0.9364, 0.8908], ["O", 0.6098, 0.8527, 0.8964], ["O", 0.1809, 0.7784, 0.1593], ["O", 0.2328, 0.8908, 0.5467], ["B", 0.5457, 0.7554, 0.9015], ["O", 0.4693, 0.4357, 0.435], ["O", 0.2075, 0.4037, 0.5235], ["Al", 0.1117, 0.1915, 0.1306], ["B", 0.4101, 0.1827, 0.7938], ["O", 0.1901, 0.7186, 0.9491], ["Al", 0.8916, 0.828, 0.5636], ["B", 0.8609, 0.5258, 0.3668], ["O", 0.7917, 0.978, 0.8366], ["O", 0.4697, 0.2626, 0.5418], ["O", 0.9337, 0.8476, 0.7007], ["B", 0.1635, 0.4899, 0.4765], ["O", 0.36, 0.6343, 0.114], ["O", 0.0984, 0.3026, 0.2205], ["O", 0.6951, 0.4438, 0.2022], ["O", 0.3648, 0.4139, 0.0252], ["O", 0.6853, 0.5301, 0.6416], ["O", 0.1115, 0.2286, 0.666], ["O", 0.8766, 0.3191, 0.0996], ["O", 0.639, 0.5282, 0.8889], ["Al", 0.5243, 0.1322, 0.5858], ["Al", 0.0891, 0.3415, 0.5909], ["Al", 0.9341, 0.9656, 0.7947], ["O", 0.4932, 0.0396, 0.4812], ["B", 0.4341, 0.5022, 0.3439], ["O", 0.5707, 0.5201, 0.0775], ["O", 0.667, 0.154, 0.603], ["O", 0.4158, 0.6092, 0.3701], ["O", 0.9936, 0.9419, 0.1595], ["O", 0.6491, 0.9115, 0.4528], ["O", 0.7483, 0.6017, 0.0974], ["O", 0.4283, 0.1147, 0.7029], ["Al", 0.4162, 0.5063, 0.1232], ["Al", 0.8011, 0.349, 0.22], ["O", 0.7434, 0.0584, 0.3701], ["O", 0.7893, 0.998, 0.0329], ["Al", 0.1166, 0.8351, 0.885], ["B", 0.1708, 0.9859, 0.5841], ["B", 0.5882, 0.5781, 0.9792], ["B", 0.811, 0.6572, 0.0194], ["B", 0.3384, 0.9194, 0.9354], ["B", 0.0826, 0.9812, 0.2131], ["O", 0.5588, 0.6848, 0.9843], ["O", 0.1222, 0.8077, 0.7428]]}, "run_times": ["r²SCAN and HSE06 on the channel in our DFT code, 2 runs (3 to 12 atoms): 24 to 45 s each on 16 vCPUs (AMD EPYC, Intel Xeon).", "melt, quench and vibrations of the glass with PET-MAD, 6 runs (125 atoms): 2,730 to 4,845 s each on 4 vCPUs (AMD EPYC).", "r²SCAN relaxation of the glass in our DFT code, 6 runs (125 atoms): 120 to 436 s each on 16 vCPUs (AMD EPYC, Intel Xeon).", "levels of the glass in our DFT code, once with HSE06 and twice with dielectric-dependent PBE0, 6 runs (125 atoms): 251 to 324 s each on 16 vCPUs (AMD EPYC, Intel Xeon).", "melt and quench of the film with PET-MAD, 16 runs (162 atoms): 988 to 3,281 s each on 4 vCPUs (AMD EPYC, Intel Xeon).", "relaxation of the sheet on the film with PET-MAD and D3, 16 runs (198 atoms): 589 to 755 s each on 4 vCPUs (AMD EPYC).", "r²SCAN+rVV10 relaxation of the stack in our DFT code, 16 runs (198 atoms): 75 to 157 s each on 16 vCPUs (AMD EPYC, Intel Xeon)."]}